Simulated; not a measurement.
{"formula": "Ba3In2O5F2", "space_group": "I4/mmm", "property": "point defect", "of": {"defect": "O vacancy", "site": ["O", "8g", 0, 0.5, 0.1039]}, "method": {"name": "r²SCAN supercell at one k-point, searched from several starting structures in PBEsol, corrected for its size, and set against HSE06's band edges", "program": "VASP 6.6.1, with our DFT code for the band edges and the permittivity, and pydefect 0.10.1 for the correction", "known_error": "Seven anion vacancies' levels were 0.6 eV from measured ones on average; formation energies were 0.5 eV off for Schottky and Frenkel pairs, nearly all in halides, and a like calculation of neutral oxygen vacancies was 0.8 eV off."}, "notes": ["The remaining notes are on the crystal's structure and ground state.", "The gap of an oxide of Zn, Cd, In or tetravalent Sn in r²SCAN is often half the real one."], "caution": "Some of these results are doubtful; see the notes after them.", "structure": {"cell": {"a": 4.2, "c": 22.729}, "sites": [["Ba", "2a", 0, 0, 0], ["Ba", "4e", 0, 0, 0.1765], ["In", "4e", 0, 0, 0.4082], ["O", "2b", 0, 0, 0.5], ["O", "8g", 0, 0.5, 0.1039], ["F", "4e", 0, 0, 0.296]], "relaxed_in": "r²SCAN", "starting_structure": "a calculated one from the Materials Project"}, "values": {"stable_charges": null, "transition_levels": null, "formation_energy_with_fermi_level_at_valence_band_top_eV": null, "formation_energy_with_fermi_level_in_mid_gap_eV": null}, "ground_state": {"method": "r²SCAN", "program": "our DFT code", "energy_above_hull_meV_per_atom": 10, "magnetic_order": "none"}, "notes_on_the_results": {"notes": ["Charges from +2 to 0 were calculated, in a supercell of 108 atoms whose images lie 12.6 Å apart. There, at one mean-value k-point, away from Γ, VASP relaxed eight defect structures with PBEsol, and then, with r²SCAN, the best at each charge that the defect held. A relaxation stops, often at its first step in the second functional, once it is predicted to gain under 4 meV more in the first or 8 meV in the second, and that gain is counted. One that runs out of steps may have up to 50 meV left. The size correction (after Kumagai and Oba) uses a static permittivity of 17 to 25 by axis. Of two sites it is on the one that is lowest at a charge of +2, by 0.18 eV in PBEsol. Its other charges were started only there, and on another site its levels may differ.", "The band edges are HSE06's, by our DFT code, 3.2 eV apart. Aligned by the mean electrostatic potential, HSE06's valence-band top lies 0.61 eV below r²SCAN's, and its conduction-band bottom 0.20 eV above r²SCAN's, whose gap is 2.40 eV with the supercell's settings. Unless it is said below, a deep level stays put while those edges move, so its depth changes by that edge's shift.", "The defect's levels aren't settled, since the perfect crystal itself gains by the distortion that the defect sets off.", "What follows is what came out all the same, and none of it is settled. Started from the distortion around one of the defect's states, the perfect supercell falls by 0.30 eV in PBEsol, and each state's energy may hold a gain of that kind. As the Fermi level rises through the gap, the defect's charge goes from +2 to +1, then 0. (+2/+1) lies 2.06 eV above the valence-band top and 1.15 eV below the conduction-band bottom. (+1/0) lies 2.12 eV above the valence-band top and 1.10 eV below the conduction-band bottom.", "At a charge of +2, its 2 nearest In (at first 2.12 Å away) move about 0.1 Å outwards. At a charge of +1, with one unpaired electron and 58% of the atoms' spin on two In and four O, its 2 nearest In (at first 2.12 Å away) move about 0.05 Å inwards. At a charge of 0, its 2 nearest In (at first 2.12 Å away) move about 0.25 Å inwards.", "Formation energy, not settled: 0.43 eV with the Fermi level in mid-gap (−2.78 eV at the valence-band top and 1.40 eV at the conduction-band bottom), under the conditions of growth that favour the defect most, with a chemical potential, counted from the element at 0 K, of −3.13 eV for O, in equilibrium with elemental In, solid BaF₂ from the Materials Project, solid BaIn₂O₄ from OQMD and solid Ba₂InO₃F from the Materials Project. Under the conditions that favour it least, it costs 2.03 eV more. Where the energy is below zero, the defect would form until it had moved the Fermi level. These energies put the crystal 10 meV per atom above its competing phases of other formulas, which is within the functional's error, so it is taken as level with them, which narrows the chemical potentials' range or fixes them.", "At a charge of +1 the defect can capture a hole from the valence-band top, which frees 2.06 eV. Its luminescence isn't settled, since its levels aren't, so these numbers are only for information. The atoms then move, by 5.3 amu^½ Å in mass-weighted distance, and give 1.07 eV to phonons, so the emission peaks at 1.00 eV. Of that relaxation, 0.34 eV is the correction for the cell's size, mostly for the ions' polarisation beyond it. The motion and its forces are only those within the cell. By the forces that set off that motion, the phonons' mean energy is 42 meV, and so the Huang–Rhys factor is 25. That makes the band 0.50 eV wide at half its height in the cold, and 0.61 eV at 300 K. The two states' parabolas cross 0.23 eV up, which is the classical barrier to capture without light. Any error in HSE06's gap passes into these energies.", "No run was made at a negative charge, since the search stops where PBEsol shows no level of the defect's own for more electrons, so such a state isn't ruled out."]}, "run_times": {"this_property": ["Our DFT code, r²SCAN single point (12 atoms, 49 k-points): 9 s on 4 vCPUs (AMD EPYC).", "Our DFT code, HSE06 single point with band energies (12 atoms, 49 k-points, bands at 2 k-points): 47 s on 16 vCPUs (AMD EPYC).", "Our DFT code, r²SCAN single point with band energies (12 atoms, 147 k-points, bands at 4 k-points): 14 s on 4 vCPUs (AMD EPYC).", "Our DFT code, r²SCAN DFPT Γ-point phonons, permittivity and Born charges with their ground state (12 atoms, 49 k-points, further k-points of its own for the field's response): 19 s on 16 vCPUs (AMD EPYC).", "pydefect, finite-size charge corrections, 9 runs: 2 to 3 s each on 4 vCPUs, summing to 24 s.", "Its runs, timed or not, include those on the perfect crystal, and any on an element, but not those behind its hull of competing phases."]}}